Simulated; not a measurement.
{"property": "adsorption energy", "adsorbate": "O3", "adsorbate_name": "ozone", "adsorbate_formula": "O3", "surface": "bare wurtzite ZnO(10-10)", "series": ["Adsorption of oxidants on bare wurtzite ZnO(10-10), changing the oxidant", "Adsorption of O3 on the bare nonpolar faces of hexagonal semiconductors, changing the compound", "Adsorption of O3 on bare oxides, changing the oxide", "Adsorption of O3 on wurtzite ZnO(10-10), changing how the surface is ended"], "definition": "The energy of the slab with one adsorbate, less those of the relaxed clean slab and the free adsorbate, so that a negative one means binding. It has no zero-point, thermal or spin–orbit term.", "method": "Plane-wave PAW DFT, with a dipole correction and Gaussian smearing of 0.01 eV, extrapolated to none. r²SCAN+rVV10 relaxed the slabs at a cutoff of 570 eV with the Γ point. rev-vdW-DF2, RPBE-D3 and HSE06-D3 are self-consistent single points on those structures, at 510 eV. D3 is the dftd3 library's, with zero damping for RPBE and Becke–Johnson damping for HSE06. The free adsorbate is in a box, at Γ. The DFT code's cutoffs are the middle of a smooth edge, and its single points have its search for lower electronic states. Its runs with the adsorbate are spin-polarised, with a free moment. This state may have a partly filled band, so it and the clean slab also had single points with a Γ-centred 3×3 mesh. Those raise its energy in r²SCAN+rVV10 by 0.11 eV (8% of the first value), and give the values here. The structures were relaxed on the first mesh, from which the levels, moments and other properties come too. The lowest few structures were ranked again on the denser mesh, which gives the other relaxed structures' energies.", "slab": "The slab was cut from the bulk crystal, with 4 bilayers, of which the lowest 2 are held. Its back is bare and relaxed. Its cell has 64 Zn and 64 O, and one adsorbate on one side, which is 0.75 per nm².", "search": "The learned potential PET-MAD with D3 proposed poses from 80 starts and 24 further moves. DFT took a few steps in 10 trials, and went on to relax 4. The search was for the whole molecule, and didn't look for its reactions, whose products may lie much lower. Starts were put in contact, so a barrier may lie between the gas and a structure here.", "known_errors": "Against 25 measured energies of small molecules on bare MgO, TiO₂ and ZnO, r²SCAN+rVV10 passed our check. It missed them by 0.12 eV on average (20% of their mean), always binding too strongly, and changes between like cases by 0.08 eV (23%). The other methods' errors in the energies were 9% in rev-vdW-DF2, 17% in RPBE-D3, 24% in HSE06-D3 and 19% in ωB97M-V. In 76 adsorptions of molecules on silicon and, less often, its oxide and nitride, mostly weak ones, the mean differences from our values corrected to CCSD(T) were 8% (0.05 eV) for r²SCAN+rVV10, 10% for rev-vdW-DF2, 12% for ωB97M-V, 15% for RPBE-D3 and 17% for HSE06-D3. In 70 random cases, two searches that were at least as thorough as this one differed by over 0.05 eV in five (by up to 1.2 eV, or about 50%), and in a sixth only one of them found a minimum with the molecule whole. So a lower structure is missed in a few per cent or more. In 25 cases, 1.3 to 2 times the area moved the energy by 0.02 eV on average (1%), and 0.19 at most. In 27 cases on nine crystalline faces, a slab half as thick again moved it by 0.01 eV on average (1%) and 0.08 at most, but on rutile TiO₂(110) the thickness moved it by up to 0.3 eV (12%).", "doubts": ["Some of these results are doubtful; see the notes after them."], "adsorption_energy_eV": {"r²SCAN+rVV10": -1.23, "rev-vdW-DF2": -0.96, "RPBE-D3": -0.84, "HSE06-D3": null}, "why_null": {"HSE06-D3": "It was run only on the first mesh, which is too coarse for this state."}, "agreement": "The 3 functionals agree on the sign. They span 0.39 eV, or 32% of r²SCAN+rVV10's value.", "energy_from_the_free_adsorbate_on_the_first_mesh_which_is_too_coarse_eV": {"r²SCAN+rVV10": -1.34, "rev-vdW-DF2": -1.03, "RPBE-D3": -0.92, "HSE06-D3": -0.37}, "log10_of_the_desorption_rate_per_s": {"about": "Only an estimate, which takes the binding energy for the barrier. Its prefactor of 1e16 per second is assumed, and could be off by two or three powers of ten. Each 0.1 eV of error in the energy is about another, and r²SCAN+rVV10 mostly binds too strongly, so the true rate is probably higher, and may lie outside the range. A reaction may come first.", "150 °C": {"r²SCAN+rVV10": 1, "range_over_the_functionals": [1, 6]}, "300 °C": {"r²SCAN+rVV10": 5, "range_over_the_functionals": [5, 9]}}, "in_r²SCAN+rVV10": {"geometry": {"about": "A bond here is a distance within 0.4 Å of the sum of two covalent radii, or 0.3 Å with H.", "binding": "2 of its O are each bonded to 1 Zn of the surface.", "bonds_to_the_surface": {"adsorbate O (which had bonds to 1 O) to surface Zn (which had bonds to 3 O)": {"ang": [1.98, 2.01], "bond_index_ICOBI": [0.22, 0.19]}}, "height_of_its_lowest_O_over_the_outermost_O_ang": 1.78, "its_most_changed_bonds_free_and_adsorbed_ang": {"O–O": [[1.257, 1.341], [1.257, 1.34]]}, "largest_move_in_the_slab_but_for_H_ang": {"Zn": 0.43}, "shortest_distance_to_its_periodic_images_ang": 9.44}, "parts_of_the_energy_on_the_first_mesh_eV": {"straining_the_slab": 0.71, "straining_the_adsorbate": 0.33, "joining_the_two_in_those_shapes": -2.38}, "rVV10's_term_within_the_whole_eV": -0.17, "bader_charges_e": {"net_on_the_adsorbate's_atoms": -0.7, "at_its_closest_bonds_before_and_after": {"adsorbate O (which had bonds to 1 O)": [-0.12, -0.39], "surface Zn (which had bonds to 3 O)": [1.25, 1.32]}}, "dipole_of_the_free_adsorbate_debye": 0.65, "shift_of_the_vacuum_level_on_adsorption_eV": 0.47, "moments_muB": {"free_adsorbate": 0.0, "clean_slab": 0.0, "slab_with_the_adsorbate": 0.0, "of_which_on_the_adsorbate_by_hirshfeld": -0.87, "largest_on_an_atom_of_the_slab": {"O": 0.07}}, "vibrations": {"about": "Harmonic and unscaled. The slab is fixed but for atoms bonded to the adsorbate (unless 6.5 or more times as heavy as their partner), so some modes are partly the slab's. The zero-point change is with all of it fixed. The adsorbed list has only modes with over 12% of their kinetic energy on the adsorbate. Modes against the surface are rough, and those under 100 cm⁻¹ aren't listed.", "free_per_cm": [1244, 1152, 749], "adsorbed_per_cm": [999, 848, 643, 365, 348, 164, 136, 129, 102], "change_of_zero_point_energy_on_adsorption_eV": 0.03}, "other_relaxed_structures": [{"binding": "1 of its O is bonded to 1 Zn of the surface.", "closest_bonds": ["adsorbate O (which had bonds to 1 O) to surface Zn (which had bonds to 3 O), 2.11 Å"], "energy_from_the_same_zero_eV": -0.97}], "structure": {"about": "In Å, from the slab's nearest atom, with z along the outward normal.", "cell_ang": [[12.903, 0.0, 0.0], [0.0, 10.392, 0.0], [0.0, 0.0, 26.0]], "adsorbate": ["O 2.30 -0.22 1.75", "O 1.47 -1.21 2.09", "O 0.21 -1.05 1.67"], "nearest_atoms_of_the_slab": ["Zn 0.00 0.00 0.00", "Zn 3.07 -0.01 -0.09", "O 1.53 -0.72 -1.06", "O 3.17 1.88 -0.15", "O -0.06 -3.39 -0.14", "O -1.63 -0.69 -0.96", "Zn 1.53 -2.66 -0.90", "O -0.06 1.88 -0.12", "O 3.14 -3.32 -0.10", "Zn -1.65 -2.65 -0.87", "O 4.71 -0.69 -0.96", "Zn 1.55 2.43 -0.94"]}}, "orbital_levels_from_the_vacuum_eV": {"about": "A thin slab's edges differ from a thick crystal's, and may be those of either face. An empty level within 1.2 eV of the vacuum is left out.", "r²SCAN+rVV10": {"clean_slab_over_the_whole_zone": {"highest_filled": -5.9, "lowest_empty": -4.64}, "free_adsorbate": {"highest_filled": -8.2, "lowest_empty": -6.0}, "with_the_adsorbate_on_the_mesh": {"highest_filled": -6.37, "lowest_empty": -6.3, "shares_of_those_on_the_adsorbate": [0.51, 0.05]}}, "HSE06": {"clean_slab_over_the_whole_zone": {"highest_filled": -6.7, "lowest_empty": -4.16}, "free_adsorbate": {"highest_filled": -9.38, "lowest_empty": -5.45}, "with_the_adsorbate_on_the_mesh": {"highest_filled": -7.1, "lowest_empty": -6.82, "shares_of_those_on_the_adsorbate": [0.0, 0.0]}}}, "notes_on_the_results": {"doubts": ["In HSE06, the DFT code gave the warning gap_may_close for the slab with the adsorbate.", "With the adsorbate the slab has little or no gap in r²SCAN+rVV10, so the energy may depend more than usual on the cell, the mesh and the functional."]}, "runs_below": "They are those on the slab with its adsorbate, and any that ran out of memory. The references' had like inputs, and are left out with their warnings. The first steps were stopped after six on purpose, which the DFT code can call a failure.", "run_times": ["search for poses with the learned potential PET-MAD-S 1.6.0 and D3 (131 atoms): 1,173 s on 16 vCPUs (AMD EPYC).", "r²SCAN+rVV10 first steps from several poses in the DFT code, 3 runs (131 atoms): 141 to 734 s each on 8 vCPUs (AMD EPYC, Intel Xeon).", "r²SCAN+rVV10 relaxation, 6 runs (131 atoms): 68 to 460 s each on 8 vCPUs (AMD EPYC, Intel Xeon).", "r²SCAN+rVV10 forces at displaced structures, for vibrations, in the DFT code, 2 runs (131 atoms): 1,300 to 1,552 s each on 8 vCPUs (AMD EPYC).", "r²SCAN+rVV10 single point, 7 runs (131 atoms): 407 to 1,141 s each on 8 vCPUs (AMD EPYC, Intel Xeon).", "rev-vdW-DF2 and RPBE single points (131 atoms): 411 s on 8 vCPUs (AMD EPYC).", "HSE06 single point (131 atoms): 1,978 s on 8 vCPUs (AMD EPYC).", "r²SCAN+rVV10 single point, 2 runs (131 atoms): 475 to 546 s each on 32 vCPUs (AMD EPYC).", "rev-vdW-DF2 single point (131 atoms): 272 s on 32 vCPUs (AMD EPYC).", "RPBE single point (131 atoms): 282 s on 32 vCPUs (AMD EPYC).", "r²SCAN+rVV10 single point (131 atoms): 274 s on 16 vCPUs (Intel Xeon)."]}